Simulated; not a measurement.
{"fragment": "CH3N(CH3)CHCHN(CH3)CH3", "formula": "C6H14N2", "face": "Co(0001)", "about": "Part of a network of reactions for the thermal atomic layer deposition of Co on itself. The slab was cut from the crystal at rev-vdW-DF2's lattice (a = 2.478, c = 4.003 Å), and is 6.0 Å thick, with its lowest 50% of atoms held. It's a magnet in rev-vdW-DF2, with up to 1.7 μB on an atom, and the learned potentials that proposed its structures take no spin. In rev-vdW-DF2's tests of this slab with Cl, CO and an adatom, a finer k-mesh than the energies' moved an energy of adsorption by up to 0.02 eV (1.2%), a wider cell (where the site was the same) by 0.01 eV (0.7%), and more held layers by 0.02 eV (0.9%), where the percentages are of those energies' mean size. r²SCAN+rVV10 makes the clean slab a stronger magnet than rev-vdW-DF2 does (1.80 μB an atom against 1.67), and can stand apart on it: counted from CH₄ and H₂, it puts a C atom 0.67 eV higher, against at most 0.13 on the pure metals without spin.", "method": "Plane-wave PAW DFT. rev-vdW-DF2 made the structures and vibrations, from starts that learned potentials proposed, and r²SCAN+rVV10, optB88-vdW and RPBE are single points on those structures. optB88-vdW is close kin to rev-vdW-DF2, so their agreement shows little, and RPBE has no dispersion, so it binds large fragments too weakly. A star marks what is adsorbed. Each fragment is alone in its cell on a clean face, where a film that grows is crowded and rough. Energies are electronic, with no zero-point energy unless they say so. The slab is Co64, with its lowest 32 atoms held, in a cell of 0.85 nm² by 22.5 Å, with a dipole correction. Its k-mesh is 2×2 shifted for structures and 3×3 shifted for energies, which are extrapolated from a Gaussian smearing of 0.2 eV. Each energy had a search for lower electronic states. rev-vdW-DF2's also tested for a magnet, and the other methods have spin only where it found one. Free molecules and solids were relaxed in rev-vdW-DF2 too, in cells and meshes of their own, and each method has one cutoff for them and the slab. Atoms count as bonded within 1.22 times the sum of their covalent radii plus 0.1 Å, and hollows of different stacking aren't told apart. Wavenumbers are with the slab held still, so by the reduced mass the stretch of a bond to one of its atoms is too low, by up to about half where that atom is much the lighter.", "search": "The learned potential PET-MAD relaxed 112 starts, which were made by docking it at random sites. It then tried 96 changes to the lowest. Another learned potential relaxed 144 more starts. DFT relaxed 3 of the proposed structures.", "known_errors": ["Against 9 binding energies of H, O and small molecules on Ru, Rh and Ir, derived from measurements, the mean absolute error was 0.33 eV (29% of the mean size) in rev-vdW-DF2, 0.49 (43%) in r²SCAN+rVV10, 0.33 (29%) in optB88-vdW and 0.29 (25%) in RPBE. In rev-vdW-DF2, all of them were too strong. RPBE's error is mostly that of NH₃ and two alkanes, which it binds too weakly or not at all. In rev-vdW-DF2, 7 differences between them of over 0.2 eV (0.61 on average) were 25% off, and 100% had the right sign. So rev-vdW-DF2 missed our pass mark (0.2 eV and 25%, with differences under 50% off and 85% right in sign). Trends between faces are barely tested. No measured case had a halogen, a precursor or a large ligand, or was on Mo or a compound.", "A random 75 early fragments were searched again, about three times as hard and from another seed. In rev-vdW-DF2 that found a state over 0.1 eV lower (3% of a mean formation energy) in 6 of them, by at most 0.8 eV. The larger ones among them had had about 50 to 65 starts on PET-MAD, where later ones have 112."], "first_starts_that_became_something_else_on_PET-MAD": {"CH3N(CH3)CHCN(CH3)CH3* + H*": 4}, "adsorption_energy_eV": {"reaction": "CH3N(CH3)CHCHN(CH3)CH3(g) → CH3N(CH3)CHCHN(CH3)CH3*", "rev-vdW-DF2": -1.94, "r²SCAN+rVV10": -2.21, "optB88-vdW": -1.9, "RPBE": 0.39, "range": "2.60 eV, 161% of their mean size (0.31 eV without RPBE)", "signs": "differ, but only by RPBE's"}, "formation_energy_eV": {"reaction": "6 CH4(g) + 2 NH3(g) → CH3N(CH3)CHCHN(CH3)CH3* + 8 H2(g)", "rev-vdW-DF2": 4.86, "r²SCAN+rVV10": 5.48, "optB88-vdW": 4.85, "RPBE": 8.44, "range": "3.59 eV, 61% of their mean size (0.63 eV without RPBE)", "signs": "agree"}, "desorption": {"about": "Whole, by detailed balance with an ideal gas, assuming that every collision sticks with no barrier, on 15 sites a nm². It may react sooner. The adsorbate's atoms vibrate harmonically on a rigid slab, with imaginary modes and those under 50 cm⁻¹ raised to that, which understates the entropy of what is loosely bound.", "°C": [200, 300, 400], "rev-vdW-DF2_zero_point_change_on_adsorbing_eV": -0.01, "free_energy_of_adsorption_at_10_Pa_eV": {"rev-vdW-DF2": [-0.44, -0.13, 0.18], "r²SCAN+rVV10": [-0.72, -0.4, -0.09], "optB88-vdW": [-0.41, -0.09, 0.22]}, "log10_rate_constant_per_s": {"rev-vdW-DF2": [-0.9, 2.7, 5.2], "r²SCAN+rVV10": [-3.8, 0.3, 3.1], "optB88-vdW": [-0.5, 3.0, 5.4], "range": [3.3, 2.7, 2.3]}, "unbound_at_this_structure_or_too_weakly_bound_for_a_rate_in": ["RPBE"]}, "in_rev-vdW-DF2": {"bonded": "N to 1 Co (×2); C to 1 Co; C to 2 Co; H to 1 Co", "bonds_to_the_slab_Å": {"N5–Co(s)": [2.15], "C10–Co(s)": [2.02], "C12–Co(s)": [2.1, 2.17], "H13–Co(s)": [1.83], "N14–Co(s)": [2.1]}, "own_bonds_Å": {"C1–N5": 1.48, "N5–C6": 1.48, "N5–C10": 1.47, "C10–C12": 1.44, "C12–N14": 1.46, "N14–C15": 1.48, "N14–C19": 1.47}, "bader_charge_e": -0.31, "bader_charges_e": {"C1": 0.29, "N5": -0.94, "C6": 0.29, "C10": 0.14, "C12": 0.06, "N14": -0.96, "C15": 0.3, "C19": 0.3}, "work_function_eV": {"clean": 5.21, "with_it": 3.25}, "d_band_centre_of_the_bonded_atoms_when_clean_eV": -1.39, "moment_of_the_cell_μB": {"clean": 106.89, "with_it": 105.46}, "largest_move_of_a_slab_atom_Å": 0.16, "wavenumbers_cm-1": "85 92 98 144 173 181 186 206 228 258 283 304 331 341 377 406 446 476 502 519 538 733 799 852 943 969 998 1010 1071 1075 1087 1112 1140 1142 1147 1154 1214 1234 1259 1359 1375 1376 1402 1403 1408 1413 1417 1419 1430 1434 1438 1444 2538 2855 2865 2871 2879 2922 2938 2952 2994 2998 3005 3009 3011 3025", "poses_and_their_eV_above_it_on_the_structures_mesh": [["N to 1 Co (×2); C to 1 Co; C to 2 Co; H to 1 Co", 0.0], ["N to 1 Co (×2); C to 1 Co (×2)", 0.02]], "structure_Å": "C1 0.00 0.00 3.08; H2 -0.24 0.38 4.10; H3 0.79 -0.76 3.14; H4 -0.88 -0.48 2.64; N5 0.49 1.10 2.22; C6 1.75 1.60 2.82; H7 1.59 1.88 3.88; H8 2.11 2.48 2.26; H9 2.52 0.81 2.75; C10 -0.44 2.23 2.08; H11 -0.23 3.07 2.76; C12 -1.80 1.92 1.73; H13 -2.07 0.82 1.82; N14 -2.96 2.70 2.17; C15 -3.93 1.91 2.95; H16 -4.16 0.97 2.42; H17 -3.52 1.68 3.95; H18 -4.86 2.48 3.04; C19 -2.65 3.94 2.90; H20 -1.91 4.54 2.34; H21 -3.58 4.53 2.98; H22 -2.26 3.71 3.91; Co(s) 0.56 0.64 0.13; Co(s) -0.71 2.78 0.15; Co(s) -2.02 0.65 -0.01; Co(s) -3.27 2.85 0.10"}, "run_times": ["a search for a fragment's poses with the learned potential PET-MAD (86 atoms): 504 s on 16 vCPUs (AMD EPYC).", "relaxations with a learned potential, and not DFT (86 atoms): 9 s on one shared H100.", "rev-vdW-DF2 relaxation of a slab, 4 runs (64 to 86 atoms): 82 to 634 s each on 16 vCPUs (AMD EPYC, Intel Xeon).", "rev-vdW-DF2 single point on a slab, with a search for lower electronic states, 4 runs (64 to 86 atoms): 138 to 462 s each on 16 vCPUs (Intel Xeon).", "r²SCAN+rVV10 single point on a slab, with a search for lower electronic states, 2 runs (64 to 86 atoms): 241 to 243 s each on 16 vCPUs (AMD EPYC).", "optB88-vdW single point on a slab, with a search for lower electronic states, 2 runs (64 to 86 atoms): 159 to 277 s each on 16 vCPUs (AMD EPYC, Intel Xeon).", "RPBE single point on a slab, with a search for lower electronic states, 2 runs (64 to 86 atoms): 124 to 442 s each on 16 vCPUs (AMD EPYC, Intel Xeon).", "rev-vdW-DF2 force constants of an adsorbate by finite differences in the DFT code, 4 runs (86 atoms): 546 to 1,011 s each on 16 vCPUs (AMD EPYC, Intel Xeon)."]}